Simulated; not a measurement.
{"material": "amorphous Si₄₆N₃₄C₂₀ at 2.993 g/cm³", "nominal_atomic_percent": {"C": 20.0, "N": 34.0, "Si": 46.0}, "how_its_cells_were_made": "Learned potentials (NEPs) cooled 6 melts of about 100 atoms (starting temperature 4200 to 4600 K) at 9.2 to 40 K/ps, at the stated density. Of several coolings of each, the amorphous one of lowest energy was annealed by the learned potential PET-MAD. The amorphous ones were 1 from NEP89 and 4 from the NEP fitted to PBEsol. VASP, in r²SCAN+rVV10 without spin, then relaxed each glass's atoms at 0 K. Springs hindered gas molecules from forming while it was hot. The density is an input. So fast a quench leaves far more dangling bonds than a real film has, and the composition may really crystallise or unmix.", "remarks": ["Some of these results are doubtful; see the notes after them."], "cells": 5, "density": {"method": "It's an input.", "g_per_cm3": 2.99}, "pressure": {"method": "The static pressure at that density, in r²SCAN+rVV10 by our DFT code.", "known_error": "It was within 1.5 GPa of VASP's in 19 films. It depends on the quench, and isn't a prediction of a deposited film's stress.", "gpa": -5.0}, "thermal_conductivity": {"method": "Calculated by the harmonic theory of Allen and Feldman, in r²SCAN+rVV10 without spin, by our plane-wave PAW DFT code. That relaxed each cell's atoms again at its volume, to 0.003 eV/Å, and found its force constants by perturbation theory, at 500 eV and the k-point (¼, ¼, ¼). They were interpolated to 4×4×4 wavevectors, with the long-ranged forces of the Born charges. A mode's diffusivity sums its couplings to the others by the heat flux, and we gave that sum's delta function a Gaussian's standard deviation of 1.8 meV, which is four spacings of the lower half of the modes. The modes have Bose–Einstein statistics, and the structure is frozen at every temperature. Anharmonicity, the long free paths of sound waves, any electrons' heat and a film's interfaces are left out.", "known_error": "It failed its check, and can read far too low. For 17 films of silicon nitride, silicon and carbon at room temperature, it gave a median 0.7 of the measured value, and 0.4 to 1.0 for eight in ten. It told them apart no better than one constant does. Hydrogenated silicon came out at a third of the measured value, and a bulk diamond-like carbon at under a tenth. Three carbon films read 0.8 to 1.5 at room temperature, and 0.4 to 0.9 at 100 K.", "numerical_tests": "In tests on ten networks' cells, more k-points moved the value at 300 K by 1% or less, and the Born charges' forces by up to 3%. Twice the atoms raised silicon's by 11%. VASP's force constants, with our own sum, agreed within about 1% in one cell.", "cautions": ["Some of these results are doubtful; see the notes after them."], "at_300_k_w_per_m_k": 1.5, "its_standard_error_over_the_cells": 0.02, "by_cell_at_300_k_w_per_m_k": {"1": 1.49, "2": 1.47, "3": 1.44, "4": 1.54, "5": 1.54}, "thermal_diffusivity_at_300_k_mm2_per_s": 0.706, "by_temperature_w_per_m_k": {"100 K": 0.545, "150 K": 0.895, "200 K": 1.16, "250 K": 1.35, "300 K": 1.5, "400 K": 1.68, "500 K": 1.79, "600 K": 1.85}, "notes_on_the_results": {"cautions": ["In cells 1, 2, 4 and 5, halving or doubling the Gaussian changes the value at 300 K by 11 to 14%.", "In every cell, halving or doubling the Gaussian changes the value at 100 K by 23 to 31%."]}}, "minimum_thermal_conductivity": {"method": "Cahill and Pohl's formula, for comparison, with the speeds of sound from Voigt's averages of VASP's r²SCAN+rVV10 elastic constants. For those a learned potential proposed how the ions follow a strain.", "known_error": "For 17 films, the value at 300 K was a median 0.75 of the measured one, and 0.55 to 1.5 for eight in ten. It told them apart no better than one constant does.", "longitudinal_and_transverse_speeds_km_per_s": [10.5, 6.41], "at_300_k_w_per_m_k": 1.6, "at_high_temperature_w_per_m_k": 2.6}, "thermodynamics": {"method": "Our harmonic sums over the same r²SCAN+rVV10 modes of our DFT code, at constant volume.", "known_error": "They weren't checked against measurements. They leave out anharmonicity, expansion, the glass transition and the configurational entropy.", "heat_capacity_j_per_g_k": {"100 K": 0.148, "150 K": 0.308, "200 K": 0.461, "250 K": 0.596, "300 K": 0.708, "400 K": 0.872, "500 K": 0.977, "600 K": 1.04}, "vibrational_entropy_at_300_k_j_per_k_and_mole_of_atoms": 9.94, "zero_point_energy_mev_per_atom": 106.0}, "vibrations": {"method": "Our sums over the same harmonic r²SCAN+rVV10 modes and Allen–Feldman diffusivities of our DFT code, with the cells pooled. A participation ratio is 1 where all atoms share a mode's energy equally.", "known_error": "They weren't checked against measurements. In four cells of various glasses, VASP's wavenumbers agreed within about 5 cm⁻¹ (root mean square). So small a cell describes the lowest band poorly, and overstates a localised mode's participation ratio.", "columns": ["per cent of the modes", "their mean diffusivity in mm²/s", "per cent of the conductivity at 300 K", "their mean participation ratio at Γ", "per cent of the infrared intensity at Γ, by the Born charges of every cell"], "by_wavenumber_per_cm": {"0 to 100": [0.4, 5.967, 6.4, null, 0.0], "100 to 200": [5.0, 1.666, 19.6, 0.41, 0.5], "200 to 300": [12.3, 0.877, 23.7, 0.48, 1.1], "300 to 400": [15.2, 0.754, 22.7, 0.47, 2.5], "400 to 500": [11.9, 0.625, 12.8, 0.45, 5.2], "500 to 600": [10.2, 0.47, 6.9, 0.43, 5.6], "600 to 700": [10.6, 0.25, 3.1, 0.33, 13.2], "700 to 800": [10.4, 0.183, 1.8, 0.23, 28.1], "800 to 900": [11.1, 0.205, 1.6, 0.23, 27.6], "900 to 1000": [8.3, 0.225, 1.0, 0.2, 11.4], "1000 to 1100": [3.7, 0.181, 0.3, 0.09, 3.5], "1100 to 1200": [0.7, 0.045, 0.0, 0.03, 0.9], "1300 to 1400": [0.1, 0.017, 0.0, 0.02, 0.5], "1400 to 1500": [0.1, 0.001, 0.0, 0.02, 0.1]}}, "dielectric_response": {"method": "Perturbation theory in r²SCAN+rVV10 by our DFT code, on a shifted 2×2×2 mesh, with the ions' part from the harmonic modes at Γ. One soft mode can dominate that part in a cell, so these are medians over every cell.", "known_error": "These weren't checked against measurements, and defect levels in a quenched cell's gap can inflate them. In 16 cells the electronic constant was a median 7% above that of a method in VASP, and the static one 11%.", "electronic_dielectric_constant": 5.58, "static_dielectric_constant": 10.2, "mean_born_charges_e": {"C": -2.42, "N": -2.75, "Si": 3.08}}, "notes_on_the_results": {"remarks": ["1 of the 6 melts ended with crystallites or stacked layers, and is left out."]}, "run_times": ["r²SCAN+rVV10 relaxation, perturbation theory with a field and Allen–Feldman sums in our DFT code, 5 runs (100 atoms): 499 to 596 s each on 16 vCPUs (AMD EPYC)."]}